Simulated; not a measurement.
{"formula": "Ba2CuMgNi2F14", "space_group": "P-1", "property": "magnetic ground state among collinear orders", "method": {"name": "r²SCAN+U (U = 3 eV on Cu and 2.4 eV on Ni)", "program": "dft", "known_error": "On oxides and halides with a U in our tests, it told rightly whether a magnet has a net moment or is an antiferromagnet in 158 of 184, missed measured ordered moments by 0.3 μB on average, and gave an order to 10 of 11 that really have none. Its competing phases and elements may have used any of our builds. Put on one zero, their energies agreed within 0.13 meV per atom in nine of ten, but about one magnetic run in fifty ended in another state."}, "notes": ["The moments are spins alone, and a site's is that within a sphere whose radius is about 0.4 of its atom's shortest bond.", "A label such as Cu1 counts that element's sites, in the structure's order.", "The polarisation is averaged over about 0.1 eV."], "caution": "Some of these results are doubtful; see the notes after them.", "values": {"magnetic_order": "ferrimagnetic", "kind_of_order_is_decided_in_this_method": false, "net_moment_μB_per_formula_unit": 1.0, "magnetisation_T": 0.046, "site_moments_μB": {"Cu1": -1.05, "Cu2": -1.18, "Ni1": 0.89, "Ni2": 1.58, "F1": 0.04, "F2": -0.12, "F3": -0.08, "F4": -0.09, "F6": -0.05, "F7": -0.06, "F9": -0.05, "F10": 0.03, "F12": -0.09, "F13": -0.05}, "spin_polarisation_at_fermi_level_percent": 100, "whole_band_gap_of_the_insulating_spin_eV": 2.75, "list_of_orders": [{"order": "the ground state's order (spins opposed in all of the Cu1–Ni1 pairs at 3.45 Å, all of the Cu2–Ni2 pairs at 3.49 Å, none of the Ni1–Ni2 pairs at 4.68 Å, all of the Cu1–Ni1 pairs at 5.39 Å and all of the Cu2–Ni1 pairs at 5.99 Å)", "energy_meV_per_magnetic_atom": -28}, {"order": "spins opposed in all of the Cu1–Ni1 pairs at 3.45 Å, all of the Cu2–Ni2 pairs at 3.49 Å, none of the Ni1–Ni2 pairs at 4.68 Å, none of the Cu1–Ni1 pairs at 5.39 Å and all of the Cu2–Ni1 pairs at 5.99 Å", "energy_meV_per_magnetic_atom": -28}, {"order": "spins opposed in all of the Cu1–Ni1 pairs at 3.45 Å, all of the Cu2–Ni2 pairs at 3.49 Å, all of the Ni1–Ni2 pairs at 4.68 Å, all of the Cu1–Ni1 pairs at 5.39 Å and none of the Cu2–Ni1 pairs at 5.99 Å", "energy_meV_per_magnetic_atom": -27}, {"order": "parallel spins", "energy_meV_per_magnetic_atom": 0}]}, "structure": {"cell": {"a": 5.256, "b": 7.165, "c": 14.353, "alpha": 87.1, "beta": 86.47, "gamma": 69.24}, "sites": [["Ba", "2i", 0.272, 0.398, 0.3843], ["Ba", "2i", 0.3585, 0.3829, 0.874], ["Cu", "1a", 0, 0, 0], ["Cu", "1b", 0, 0, 0.5], ["Mg", "2i", 0.0173, 0.0232, 0.7431], ["Ni", "2i", 0.3519, 0.2372, 0.1212], ["Ni", "2i", 0.3774, 0.2177, 0.6273], ["F", "2i", 0.0399, 0.2346, 0.2009], ["F", "2i", 0.0408, 0.1002, 0.3777], ["F", "2i", 0.0744, 0.223, 0.5442], ["F", "2i", 0.0738, 0.8906, 0.1225], ["F", "2i", 0.1005, 0.3021, 0.7299], ["F", "2i", 0.1832, 0.4851, 0.0765], ["F", "2i", 0.2298, 0.1508, 0.0162], ["F", "2i", 0.2942, 0.4892, 0.5825], ["F", "2i", 0.3301, 0.765, 0.9593], ["F", "2i", 0.3435, 0.7651, 0.2897], ["F", "2i", 0.3821, 0.9582, 0.6692], ["F", "2i", 0.3779, 0.8498, 0.4858], ["F", "2i", 0.4632, 0.0065, 0.8402], ["F", "2i", 0.4787, 0.349, 0.2139]], "relaxed_in": "r²SCAN+U (U = 3 eV on Cu and 2.4 eV on Ni)", "starting_structure": "a calculated one from the Alexandria database"}, "ground_state": {"method": "r²SCAN+U", "program": "dft", "energy_above_hull_meV_per_atom": 37}, "notes_on_the_results": {"notes": ["By their coarse meshes of k-points, the list's energies can be several meV off.", "The magnetic order is undecided, since the lowest states are too close to rank with confidence. One of them has opposed spins and no net moment, and the values are for another. Spins are opposed in all of the Cu1–Ni1 pairs at 3.50 Å and in all of the Cu2–Ni2 pairs at 3.52 Å.", "This is the lowest state found from 45 collinear starts. The list's distances and energies, per Cu or Ni atom, are from rougher runs with fewer k-points, on the structure relaxed from parallel spins. With the two compared states relaxed and with the full k-points, this state lies 37 meV per Cu or Ni atom below parallel spins. The list leaves out further states, from −26 up.", "The electrons with a U may settle in several states, and this is the lowest that a search found in this cell. A run that starts from free atoms' orbitals, with high parallel spins, ends instead in another metallic state. That lies 14 meV per atom above the lowest state that a search of the orbitals finds, with both on a starting guess that a learned potential had relaxed and DFT hadn't.", "The ground state's Fermi level lies about 0.3 eV below a gap of about 0.4 eV, with 1 hole between them for every 40 atoms. It is a half-metal, with its gap in the minority spin.", "The crystal comes out as a metal with its U, which suits insulators: a U favours moments, and an order of charges or orbitals that would open a gap can be missed."]}}